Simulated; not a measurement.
{"formula": "Pd2Zn", "space_group": "P2/m", "property": "orbital make-up of the electronic states", "method": {"name": "r²SCAN, with Löwdin's projections of the states", "program": "our DFT code", "known_error": "In our tests on 61 crystals, our DFT code and VASP agreed within 0.05 eV on a centre and 1 point on a share nine times in ten, but another choice of orbitals often changes a share by 10 to 60% of itself, and typically moves a centre by 0.1 eV, or by 0.3 for an early metal's d and 0.7 for a metal's p."}, "notes": ["Our DFT code projects the states on free atoms' orbitals, made orthogonal by Löwdin's method, and our own script averages over energy, so counts and shares are approximate.", "A shell's centre is the mean energy of the middle 80% of its filled states, over all its element's atoms, and its marks are the means around their 10% and 90% points. Its count includes its share of the bonds, so a formally empty shell has one too.", "In our tests against measurement (in arXiv:1505.05245 and arXiv:2007.11150), r²SCAN put the d states of Zn and Cd 1.6 to 3.2 eV too high.", "Energies are from the Fermi level, and states are counted down to −12 eV, or −17 for Zn 3d. A shell may have gaps between its marks, so its centre is a mean and needn't be a level. Weight in a distant band can pull a mark far out, and the centre too.", "Densities of states are of both spins, and are converged to about 5%, except beside narrow peaks and in dips. Those at the Fermi level are averaged over about 0.1 eV, so beside a steep edge they take in its tail.", "The rest of the states lies in shells that aren't named, such as most elements' outer s, or in no orbital, as between the atoms. Most metals' empty p shells aren't projected on, so their neighbours' counts and shares take in part of that weight."], "caution": "The crystal's structure or ground state is in some doubt; see the notes after the results.", "values": {"filled_shells": {"Pd 4d": {"electrons_per_atom": 9.5, "centre_eV": -2.7, "lower_mark_eV": -4.7, "upper_mark_eV": -0.9}, "Zn 3d": {"electrons_per_atom": 10.0, "centre_eV": -7.12, "lower_mark_eV": -7.4, "upper_mark_eV": -6.3}}, "states_at_the_fermi_level_per_eV_per_atom": 0.36, "mean_states_per_eV_per_atom_in_ranges_from_the_fermi_level": {"−1.5 to 0 eV": 1.02, "−0.3 to 0 eV": 0.41, "0 to 0.3 eV": 0.33, "0 to 1.5 eV": 0.28}, "shares_at_the_fermi_level_percent": {"Pd 4d": 65, "Zn 3d": 1, "the rest": 35}, "states_at_the_fermi_level_per_eV_per_atom_of_its_element": {"Pd 4d": 0.34, "Zn 3d": 0.006}}, "structure": {"cell": {"a": 4.539, "b": 2.867, "c": 6.667, "beta": 98.83}, "sites": [["Pd", "1a", 0, 0, 0], ["Pd", "1e", 0.5, 0.5, 0], ["Pd", "2m", 0.2845, 0, 0.6456], ["Zn", "2n", 0.2068, 0.5, 0.3184]], "relaxed_in": "r²SCAN", "starting_structure": "a calculated one from the Open Quantum Materials Database"}, "ground_state": {"method": "r²SCAN", "program": "our DFT code", "energy_above_hull_meV_per_atom": 27, "magnetic_order": "none"}, "notes_on_the_results": {"notes": ["Within 1.5 eV of the Fermi level the density of states, per eV and atom and averaged over about 0.1 eV, is highest (1.84) at the lower end of that range. Within 1.5 eV of the Fermi level it is lowest (0.24) at +0.80 eV.", "The remaining notes are on the crystal's structure and ground state.", "The crystal lies 27 meV per atom above another structure of this formula, one from the Materials Project in space group Pnma."]}, "run_times": {"this_property": ["Our DFT code, r²SCAN single point with density of states (6 atoms, 576 k-points, 3,450-point k-mesh for the density of states): 47 s on 16 vCPUs (Intel Xeon)."]}}